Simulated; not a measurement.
{"formula": "HoPS4", "space_group": "I4_1/acd", "property": "lattice thermal conductivity", "of": {"temperature_K": 600}, "method": {"name": "the phonons' Boltzmann equation with three-phonon, four-phonon and isotope scattering, and wave-like tunnelling between branches, on forces from r²SCAN", "program": "Our DFT code, phono3py 4.13 and FourPhonon 1.3, with our own scripts for the force constants", "known_error": "In our test of r²SCAN near 300 K on 7 crystals with such strongly damped phonons, it was typically a factor of 1.4 from the measured value, and mostly too low."}, "notes": ["The crystal is taken as perfectly ordered, and any mixing of its elements on one kind of site, as in a solid solution, would usually lower the conductivity, and greatly if their masses differ widely.", "The conductivity is a mean over directions, for the perfect lattice as it is at 0 K, whether or not that survives to this temperature.", "The force constants were fitted to the forces in 30 randomly displaced supercells, with Born charges found by perturbation theory in our DFT code with r²SCAN.", "The strongest bonds set the cubic forces' share, which says little of a loosely held atom.", "The carriers' medians are weighted by the heat that each mode carries, and that of the free path needn't be the product of the other two. These medians follow whichever modes still carry the heat, so more scattering can raise them.", "Branches are counted from the lowest at each wavevector.", "The phonons' mesh has 150 wavevectors, and a listed mode's share of the heat is that of all its equivalent wavevectors together. The modes nearest Γ also stand for the longer waves that the mesh misses, so their shares, and those of the lowest frequencies, depend on the mesh.", "Tunnelling between branches is in the conductivity, and is left out of the shares of the heat and of the medians.", "The 4f levels of Ho, which scatter phonons and hold heat in a real crystal, are left out.", "An element's sites are numbered in the order in which the structure lists them.", "Wavevectors q are in the reciprocal axes of the conventional cell.", "Our tests of these vibrations against measurement had no crystal with a partly filled 4f shell in the core.", "The remaining notes are on the crystal's structure and ground state.", "A real form can lie above another if it is made at high pressure or temperature. DFT can also misrank two forms, as r²SCAN puts rutile above anatase, and hcp Co above bcc.", "Ho is calculated as trivalent, with its 4f electrons held in the core, so their moment and levels are left out. Its PAW file is pslibrary's, regenerated with an added f projector that was set by agreement with VASP.", "The gap in r²SCAN is usually too narrow, but the 4f levels that are left out, above all Pr's and Tb's, can really lie inside a wide gap, and make the real one narrower still."], "caution": "Some of these results are doubtful; see the notes after them.", "structure": {"origin_choice": 2, "cell": {"a": 10.696, "c": 19.002}, "sites": [["Ho", "8a", 0, 0.25, 0.375], ["Ho", "8b", 0, 0.25, 0.125], ["P", "16e", 0.0375, 0, 0.25], ["S", "32g", 0.066, 0.0046, 0.8397], ["S", "32g", 0.0872, 0.1136, 0.0036]], "relaxed_in": "r²SCAN", "starting_structure": "a calculated one from the Materials Project"}, "values": {"conductivity_W_per_m_K": 0.81, "conductivity_by_axis_W_per_m_K": {"a": 0.79, "b": 0.79, "c": 0.86}, "isotopically_pure_conductivity_W_per_m_K": 0.81, "conductivity_in_100_nm_grains_W_per_m_K": 0.67, "conductivity_by_axis_within_one_100_nm_grain_W_per_m_K": {"a": 0.64, "b": 0.64, "c": 0.72}, "frequency_below_which_heat_is_carried_in_100_nm_grains_cm-1": {"50%": 33, "90%": 86}, "percent_of_heat_by_the_lowest_three_branches_in_100_nm_grains": 77, "lattice_thermal_diffusivity_mm2_per_s": 0.46, "isochoric_heat_capacity_MJ_per_m3_K": 1.75, "heat_carriers": {"median_free_path_nm": 24, "median_speed_km_per_s": 2.4, "median_lifetime_ps": 9.7, "percent_of_heat_capacity_that_carries_half_the_heat": 0.2}, "frequency_below_which_heat_is_carried_cm-1": {"50%": 29, "90%": 64}, "percent_of_heat_by_frequency_cm-1": {"0 to 20": 23, "20 to 40": 54, "40 to 60": 13, "60 to 80": 3, "80 to 100": 2, "100 to 120": 1, "120 to 140": 1, "over 140": 5}, "percent_of_heat_by_branch": {"1": 30, "2": 25, "3": 28, "4": 3, "5": 2, "6": 1, "7 to 144": 12}, "modes_that_carry_the_most_heat": [{"branch": 1, "at": "q = (1/5, 0, 0)", "equivalent_wavevectors": 4, "frequency_cm-1": 16, "speed_km_per_s": 2.4, "lifetime_ps": 48, "percent_of_heat": 10.3}, {"branch": 3, "at": "q = (1/5, 0, 0)", "equivalent_wavevectors": 4, "frequency_cm-1": 26, "speed_km_per_s": 4.0, "lifetime_ps": 12, "percent_of_heat": 6.8}, {"branch": 3, "at": "q = (1/5, 0, 1/3)", "equivalent_wavevectors": 8, "frequency_cm-1": 38, "speed_km_per_s": 4.0, "lifetime_ps": 6.0, "percent_of_heat": 6.0}, {"branch": 2, "at": "q = (1/5, 0, 0)", "equivalent_wavevectors": 4, "frequency_cm-1": 16, "speed_km_per_s": 2.5, "lifetime_ps": 23, "percent_of_heat": 5.6}, {"branch": 3, "at": "q = (0, 0, 1/3)", "equivalent_wavevectors": 2, "frequency_cm-1": 29, "speed_km_per_s": 4.9, "lifetime_ps": 14, "percent_of_heat": 5.5}, {"branch": 1, "at": "q = (1/5, 0, 1/3)", "equivalent_wavevectors": 8, "frequency_cm-1": 22, "speed_km_per_s": 2.3, "lifetime_ps": 16, "percent_of_heat": 5.3}, {"branch": 3, "at": "q = (1/5, 1/5, 0)", "equivalent_wavevectors": 4, "frequency_cm-1": 37, "speed_km_per_s": 3.8, "lifetime_ps": 11, "percent_of_heat": 5.2}, {"branch": 2, "at": "q = (1/5, 0, 1/3)", "equivalent_wavevectors": 8, "frequency_cm-1": 22, "speed_km_per_s": 2.5, "lifetime_ps": 11, "percent_of_heat": 4.0}], "heat_capacity_weighted_anharmonic_linewidth_percent_of_frequency": 7.2, "cubic_forces_at_classical_thermal_displacements_percent_of_harmonic": 23, "four_phonon_percent_of_heat_carrying_phonons_scattering": 11, "tunnelling_percent_of_conductivity": 36}, "ground_state": {"method": "r²SCAN", "program": "our DFT code", "energy_above_hull_meV_per_atom": 6, "magnetic_order_without_4f_moments": "none"}, "notes_on_the_results": {"notes": ["The conductivity would be 10% higher without four-phonon scattering, and 1% higher in the relaxation-time approximation.", "Our own correction for the longest sound waves, which phono3py's mesh samples poorly, gives 15% of the conductivity.", "The grains' walls are taken to scatter every phonon. The conductivity in grains includes 0.29 W/(m K) of tunnelling, which was calculated again with the walls' scattering added to the modes' widths. The values by axis within one grain include tunnelling.", "Tunnelling isn't calculated again for the mean values without four-phonon scattering and with one isotope of each element, but is held at 0.29 W/(m K).", "By the fitted force constants, the lowest optical mode at Γ is 53 cm⁻¹, moving the atoms mostly perpendicular to c, with 75% of its kinetic energy on Ho (50% on Ho2 and 25% on Ho1) and 20% on S (11% on S2); and the lowest mode of the waves that double the cell, at the zone-boundary point q = (0, 0, 1), is 34 cm⁻¹, moving the atoms mostly perpendicular to c, with 61% of its kinetic energy on Ho (31% on Ho2 and 30% on Ho1) and 33% on S (21% on S2 and 12% on S1). Under 40 cm⁻¹ the fit can be off by tens of cm⁻¹, and can hide a weak instability. A mode can be low because its atoms are heavy, so these shares needn't show which atom is held most loosely.", "At 600 K its phonons are strongly damped. Heat then also shifts their frequencies, which is left out, and can change the value by a third or more.", "A separate calculation of its harmonic spectrum, by frozen waves, found no imaginary mode at its own wavevectors.", "The remaining notes are on the crystal's structure and ground state.", "The crystal lies 6 meV per atom above another structure of this formula, one built by analogy with a form of LuPS₄, in space group P2_1/c."]}, "run_times": {"this_property": ["Drawing of randomly displaced supercells: 3 s on 4 vCPUs (Intel Xeon).", "Our DFT code, r²SCAN single point, 34 runs: from 28 s (144 atoms, 2 k-points) to 4.6 min (240 atoms, 4 k-points) on 16 vCPUs, summing to 46 min.", "Our DFT code, r²SCAN DFPT permittivity and Born charges with their ground state (48 atoms, 16 k-points, 16-point k-mesh for the field's response in a reduced basis): 9.4 min on 16 vCPUs (Intel Xeon).", "phono3py and FourPhonon, phonon Boltzmann transport with three-phonon scattering and randomly sampled four-phonon processes, after a fit of force constants to given forces (48 atoms, 150 three-phonon q-points): 9.3 min on 16 vCPUs (AMD EPYC).", "Together these used 17 vCPU-hours."]}}